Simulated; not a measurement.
{"formula": "La6Cu2Au", "space_group": "Immm", "property": "plasma frequency and Fermi velocity", "method": {"name": "r²SCAN", "program": "The DFT code and BoltzTraP2 26.3.1", "known_error": "In our tests on 28 metals, its plasma frequencies missed the measured ones by 13% in the median and were mostly too high, most of all in the magnets Fe and FeSn, at 1.7 and 2.6 times the measured."}, "notes": ["BoltzTraP2 interpolated the bands from 1245 irreducible k-points. The sums over the Fermi surface are at 300 K, without spin–orbit coupling. The plasma frequency is Drude's, unscreened. All electrons are taken to have one mean free path λ, which isn't calculated. Correlations that make electrons heavier are left out."], "values": {"plasma_frequency_eV": 1.79, "rms_fermi_velocity_1e5_m_per_s": 1.88, "resistivity_times_mean_free_path_1e-16_ohm_m2": 32.1, "lowest_plasma_frequency_eV": 1.68, "highest_plasma_frequency_eV": 1.95, "resistivity_times_mean_free_path_along_best_axis_1e-16_ohm_m2": 26.8, "resistivity_times_mean_free_path_along_worst_axis_1e-16_ohm_m2": 36.2}, "structure": {"cell": {"a": 9.918, "b": 10.289, "c": 10.403}, "sites": [["La", "8l", 0, 0.3169, 0.2513], ["La", "8m", 0.1925, 0, 0.1694], ["La", "8n", 0.2732, 0.33, 0], ["Cu", "4g", 0, 0.1479, 0], ["Cu", "4i", 0, 0, 0.3806], ["Au", "2b", 0, 0.5, 0.5], ["Au", "2d", 0.5, 0, 0.5]], "relaxed_in": "r²SCAN", "starting_structure": "a calculated one from the Alexandria database"}, "ground_state": {"method": "r²SCAN", "program": "dft", "energy_above_hull_meV_per_atom": 48, "magnetic_order": "none"}, "notes_on_the_results": {"notes": ["The plasma frequency is 1.95 eV along a, 1.71 along c and 1.68 along b, with a root mean square of 1.79. On their own k-mesh, these sums have 1.01 states per eV and atom at the Fermi level.", "The resistivity times λ is 26.8 × 10⁻¹⁶ Ω m² along a, 35.1 along c and 36.2 along b, with a harmonic mean of 32.1."]}, "run_times": {"this_property": ["r²SCAN single point with band energies, 10 runs (18 atoms, 96 k-points): from 25 s (bands at 89 k-points) to 3.0 min (bands at 622 k-points) on 16 vCPUs, summing to 14 min.", "BoltzTraP2, band interpolation and Boltzmann transport, 5 runs (18 atoms): from 4 s (14 bands, 89 irreducible k-points) to 18 s (14 bands, 1,245 irreducible k-points) on 4 vCPUs (AMD EPYC), summing to 38 s.", "Together these used 3.7 vCPU-hours."]}}